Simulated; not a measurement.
{"formula": "Sr3NiRh2O9", "space_group": "P-3m1", "property": "magnetic ground state among collinear orders", "method": {"name": "r²SCAN+U (U = 2.4 eV on Ni)", "program": "dft", "known_error": "On oxides and halides with a U in our tests, it told rightly whether a magnet has a net moment or is an antiferromagnet in 158 of 184, missed measured ordered moments by 0.3 μB on average, and gave an order to 10 of 11 that really have none. Its competing phases and elements may have used any of our builds. Put on one zero, their energies agreed within 0.13 meV per atom in nine of ten, but about one magnetic run in fifty ended in another state."}, "notes": ["The moments are spins alone, and a site's is that within a sphere whose radius is about 0.4 of its atom's shortest bond. That holds only a third to three quarters of a 4d or 5d ion's spin.", "A label such as O1 counts that element's sites, in the structure's order."], "caution": "Some of these results are doubtful; see the notes after them.", "structure": {"cell": {"a": 5.543, "c": 6.809}, "sites": [["Sr", "1a", 0, 0, 0], ["Sr", "2d", "1/3", "2/3", 0.3421], ["Ni", "1b", 0, 0, 0.5], ["Rh", "2d", "1/3", "2/3", 0.8317], ["O", "3e", 0.5, 0, 0], ["O", "6i", 0.1701, 0.8299, 0.6715]], "relaxed_in": "r²SCAN+U (U = 2.4 eV on Ni)", "starting_structure": "a calculated one from the Alexandria database"}, "values": {"magnetic_order": "ferromagnetic", "kind_of_order_is_decided_in_this_method": true, "net_moment_μB_per_formula_unit": 6.0, "magnetisation_T": 0.39, "site_moments_μB": {"Ni": 1.67, "Rh": 0.98, "O1": 0.23, "O2": 0.16}, "spin_polarisation_at_fermi_level_percent": -100, "whole_band_gap_of_the_insulating_spin_eV": 1.01, "list_of_orders": [{"order": "parallel spins", "energy_meV_per_magnetic_atom": 0}, {"order": "spins opposed in 1/6 of the Ni–Rh pairs at 3.92 Å and 1/6 of the Rh–Rh pairs at 3.94 Å", "energy_meV_per_magnetic_atom": 25}, {"order": "Ni opposed to Rh (spins opposed in all of the Ni–Rh pairs at 3.92 Å and none of the Rh–Rh pairs at 3.94 Å)", "energy_meV_per_magnetic_atom": 56}, {"order": "spins opposed in all of the Ni–Rh pairs at 3.92 Å and all of the Rh–Rh pairs at 3.94 Å (0.7 μB on Rh)", "energy_meV_per_magnetic_atom": 152}]}, "ground_state": {"method": "r²SCAN+U", "program": "dft", "energy_above_hull_meV_per_atom": 6}, "notes_on_the_results": {"notes": ["By their coarse meshes of k-points, the list's energies can be several meV off.", "The polarisation is averaged over about 0.1 eV, and is negative since it favours the minority spin.", "The pairs that O bridges at over 140° are Ni–O–Rh at 3.92 Å (179°); and Rh–O–Rh at 3.94 Å (180°).", "This is the lowest state found from ten collinear starts. The list's distances and energies, per Ni or Rh atom, are from rougher runs with fewer k-points, on the structure relaxed from parallel spins. With the two compared states relaxed and with the full k-points, the best other state of short period, with Ni opposed to Rh, lies 54 meV per Ni or Rh atom higher. An order that turns over less often, as with two layers up and two down, or unevenly, as with one spin in four, lies closer to parallel spins, at +22 meV per Ni or Rh atom with the full k-points, but isn't counted as the best other state. The list leaves out further states, from +60 up.", "The Rh ions lie on a symmetry axis and, by a rough count from the net moment, may have their d level partly filled, and no run started from a Jahn–Teller distortion that alternates from ion to ion. So r²SCAN+U could have missed a gap that needs such a distortion, or an order of the orbitals or charges.", "The electrons with a U may settle in several states, and this is the lowest that a search found in this cell.", "It is a half-metal, with its gap in the majority spin.", "The crystal comes out as a metal with its U, which suits insulators: a U favours moments, and an order of charges or orbitals that would open a gap can be missed.", "The ground state leaves out spin–orbit coupling, which is strong on Rh, and can change or remove the moments, and with them the order and any gap."]}}